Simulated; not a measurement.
{"formula": "HgAlF5", "space_group": "Immm", "property": "relaxed structure and formation energy", "method": {"name": "r²SCAN", "program": "dft", "known_error": "On oxides and halides in our tests, it missed measured formation enthalpies by 0.07 eV per atom and volumes by 1% on average. Its competing phases and elements may have used any of our builds. Put on one zero, their energies agreed within 0.13 meV per atom in nine of ten, but about one magnetic run in fifty ended in another state."}, "notes": ["A learned potential took the relaxation's first steps, and DFT finished it. No distortion of lower symmetry was looked for, except any that an order of spins or orbitals brings, so the crystal may be unstable against one.", "The values with spin–orbit coupling rest on a further run, with no atom moved. All the others leave it out.", "The hull is built from a list of measured and predicted phases of these elements, in the same method. Most of those were relaxed by a learned potential and then loosely by DFT, which in a few left the potential's cell as it was.", "A label such as F1 counts that element's sites, in the structure's order.", "The formation energy is relative to solid Hg, fcc Al and F₂ molecules.", "Our list of phases has no other structure of this formula, so none was compared.", "The gap of a halide in r²SCAN is typically 25 to 35% too narrow, by our tests.", "With spin–orbit coupling a gap in r²SCAN is usually too narrow, so it needn't be nearer the real one than the gap without."], "structure": {"cell": {"a": 3.678, "b": 6.603, "c": 7.914}, "sites": [["Hg", "2a", 0, 0, 0], ["Al", "2c", 0.5, 0.5, 0], ["F", "2d", 0.5, 0, 0.5], ["F", "4h", 0, 0.2743, 0.5], ["F", "4i", 0, 0, 0.2751]], "relaxed_in": "r²SCAN", "before_relaxation": {"source": "a calculated one, made by putting other elements into a structure from the Materials Project or the Crystallography Open Database and relaxing it with the learned potential PET-OMat", "space_group": "Immm", "cell": {"a": 3.716, "b": 6.717, "c": 8.049}, "sites": [["Hg", "2a", 0, 0, 0], ["Al", "2c", 0.5, 0.5, 0], ["F", "2d", 0.5, 0, 0.5], ["F", "4h", 0, 0.2738, 0.5], ["F", "4i", 0, 0, 0.2759]]}}, "values": {"formation_energy_eV_per_atom": -2.857, "energy_above_hull_meV_per_atom": 46, "cohesive_energy_eV_per_atom": 4.06, "band_gap_eV": 3.48, "gap_is_direct": false, "least_direct_gap_eV": 3.67, "density_g_per_cm3": 5.57, "volume_Å3_per_atom": 13.73, "magnetic_order": "none", "formation_energy_with_spin_orbit_eV_per_atom": -2.847, "band_gap_with_spin_orbit_eV": 3.34, "least_direct_gap_with_spin_orbit_eV": 3.5, "dimensions_of_bonding": 3, "is_polar": false, "nearest_neighbours_Å": {"Al–F": 1.78, "Hg–F": 2.18}, "neighbours": {"Hg": "6 F (2 at 2.18 and 4 at 2.37 Å) [HgF₆ octahedron, angles 78 to 102°]", "Al": "6 F (2 at 1.78, 2 at 1.81 and 2 at 1.84 Å) [AlF₆ octahedron]", "F1": "2 Al at 1.84 Å (180° apart)", "F2": "1 Al at 1.81 Å and 2 Hg at 2.37 Å", "F3": "1 Al at 1.78 Å and 1 Hg at 2.18 Å (Al–F–Hg 180°)"}, "shortest_distances_of_other_pairs_Å": {"Hg–Hg": 3.68, "Al–Al": 3.68, "Hg–Al": 3.78}, "lowest_mixture_of_other_formulas": [{"formula": "AlF3", "space_group": "R-3c", "share_of_atoms": 0.571, "formation_energy_eV_per_atom": -3.87, "structure_is_from": "the Materials Project"}, {"formula": "HgF2", "space_group": "Fm-3m", "share_of_atoms": 0.429, "formation_energy_eV_per_atom": -1.614, "structure_is_from": "the Materials Project"}], "energy_above_that_mixture_meV_per_atom": 46}, "notes_on_the_results": {"notes": ["Through its 6 F, Hg shares edges with 2 Hg, and corners with 6 Al. Through its 6 F, Al shares corners with 6 Hg and 2 Al (Al–F–Al 180°).", "No moments survive from a start with parallel spins.", "The band gap is indirect, from the zone-boundary point k = (0.5, 0.5, 0) to Γ. The least direct gap lies at Γ. Here k is in the reciprocal axes of the conventional cell."]}, "run_times": {"relaxation_and_ground_state": ["r²SCAN single point, 2 runs (7 atoms): 5 s (72 k-points) and 10 s (96 k-points, spin-polarised) on 4 vCPUs (Intel Xeon).", "r²SCAN relaxation, 2 runs (7 atoms): 7 s (96 k-points, 7 steps) and 16 s (432 k-points, 2 steps) on 4 vCPUs (Intel Xeon).", "r²SCAN single point with band energies, 2 runs (7 atoms, 96 k-points): 4 s (bands at 18 k-points) and 9 s (bands at 117 k-points) on 4 vCPUs (Intel Xeon 6975P-C).", "r²SCAN+SOC single point with band energies, 2 runs (7 atoms, 72 k-points): 9 s (bands at 11 k-points) and 15 s (with a search for the band edges over many further k-points) on 4 vCPUs (Intel Xeon).", "Together these used 5.0 vCPU-minutes."]}}